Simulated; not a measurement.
{"formula": "LaVO4", "space_group": "P2_1/c", "property": "the electronic and static permittivities, Born charges and optical vibrations at Γ", "method": {"name": "the dielectric response, starting from the crystal as relaxed in revPBE+D3", "program": "our DFT code", "run_in": "revPBE+D3", "as_run": ["Our DFT code calculated the response to a field and the vibrations at Γ by perturbation theory in revPBE+D3, for the relaxed crystal. The k-mesh may be coarse for the vibrations. It wasn't refined further, since a small error in their forces would change the static permittivity by under 4%."], "by_quantity": ["birefringence: revPBE+D3, of the electrons alone, at long wavelengths; in size", "refractive index: revPBE+D3, of the electrons alone, at long wavelengths"], "in_general": "Perturbation theory gives the electronic permittivity and, except in most magnets, the Born charges. Where it can't take the ground state's functional, another stands in. Harmonic vibrations give the ions' part. Against measurements, r²SCAN's electronic permittivity was typically 5% off (HSE06's 2%), at worst 31% high or 66% low, and the top frequency 3%. Across 120 crystals, r²SCAN's static permittivity was typically 4% off below 20, and 21% above. Our DFT code gives the electrons' response and force constants. A repeat uses VASP. Our own scripts take slopes where runs give only forces or Berry phases, impose symmetry and sum rules, find the modes, and apply Gonze and Lee's formulas."}, "notes": ["Our DFT code calculated the response to a field and the vibrations at Γ by perturbation theory in revPBE+D3, for the relaxed crystal. The k-mesh may be coarse for the vibrations. It wasn't refined further, since a small error in their forces would change the static permittivity by under 4%."], "structure": {"cell": {"a": 6.726, "b": 7.288, "c": 8.407, "beta": 125.84}, "sites": [["La", "4e", 0.1737, 0.1564, 0.2766], ["V", "4e", 0.3165, 0.6647, 0.2002], ["O", "4e", 0.1155, 0.6536, 0.6144], ["O", "4e", 0.1821, 0.0018, 0.7559], ["O", "4e", 0.344, 0.6049, 0.018], ["O", "4e", 0.3856, 0.2196, 0.1157]], "relaxed_in": "revPBE+D3", "starting_structure": "a measured one from the Crystallography Open Database"}, "values": {"electronic_permittivity": 4.5, "static_permittivity": 16.6, "refractive_index": 2.121, "birefringence": 0.146, "lowest_optical_vibration_at_Γ_in_cm⁻¹": 62, "highest_vibration_at_Γ_without_the_longitudinal_shift_in_cm⁻¹": 874, "highest_vibration_at_Γ_with_the_longitudinal_shift_in_cm⁻¹": 915}, "notes_on_the_results": {"notes": ["Electronic permittivity ε∞, with the ions held: 4.33 along b, and from 4.27 to 4.89 in the plane of a and c, with a mean of 4.50. Well below the gap and above the vibrations, the mean gives a refractive index of 2.121, and the birefringence is 0.146.", "Born charges in e, as means over directions: La +4.68 (principal values +4.35, +4.52 and +5.17), V +3.69 (principal values +3.21, +3.37 and +4.48), O1 −2.16 (principal values −3.60, −1.75 and −1.12), O2 −2.17 (principal values −3.76, −1.91 and −0.83), O3 −1.98 (principal values −3.58, −1.39 and −0.98), O4 −2.06 (principal values −3.57, −1.85 and −0.76).", "Static permittivity, with the ions free and the cell held: 14.7 along b, and from 14.7 to 20.3 in the plane of a and c, with a mean of 16.6. Of the 12.1 that the ions add to the mean, 2.58 comes from the vibration at 163 cm⁻¹ (kinetic energy 43% O, 40% La and 18% V), 1.60 from that at 128 cm⁻¹ (58% O, 29% La and 13% V) and 1.58 from that at 160 cm⁻¹ (39% O, 32% V and 29% La). The lowest vibration that adds 0.1 or more is at 77 cm⁻¹ (78% La and 14% O), and adds 0.16. The polar vibrations' mean frequency, weighted by what each adds and taken over inverse squares, is 149 cm⁻¹.", "Optical vibrations at Γ, without the longitudinal shift, run from 62 to 874 cm⁻¹, and number 69. The lowest one's kinetic energy is 69% La and 25% O, and the highest one's 79% O and 21% V. With the field that a long polar wave brings, the highest frequency in any direction is 915 cm⁻¹, and that vibration's kinetic energy is 68% O and 32% V."]}, "run_times": {"this_calculation": ["Our DFT code, revPBE+D3 DFPT Γ-point phonons, permittivity and Born charges with their ground state (24 atoms, 36 k-points, 36-point k-mesh for the density and further k-points of its own for the field's response): 57 s on 16 vCPUs (AMD EPYC)."]}}